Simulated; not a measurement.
{"formula": "Ag2TeF6", "space_group": "P4_2/mnm", "property": "Seebeck coefficient against doping and temperature", "of": {"carriers": "electrons"}, "method": {"name": "Boltzmann equation at a constant relaxation time, on HSE06's bands with spin–orbit coupling, as our own script fitted them to its levels and r²SCAN's", "program": "The DFT code and BoltzTraP2 26.3.1", "known_error": "In our only tests with gaps over 1 eV in r²SCAN, on three oxides and TiCoSb, whose gaps reach 2.2 eV, it fell short of all 14 measured coefficients, typically by a third. Our checks add no k-points between the lines that a note describes, so a value can occasionally be off by several times what they show, above all where many bands cross near an edge, as in a supercell."}, "notes": ["Each mass is that of one parabolic band with as many electrons and the same conductivity or Seebeck coefficient.", "While one sign of carrier conducts, the coefficient depends on how the relaxation time changes with energy, and not on its length. The second set of values has scattering in proportion to the density of states, which in doped crystals missed measurements by more, nearly always falling short, and sometimes had the wrong sign.", "The highest power factor is sought among the dopings of 10¹⁷ to 10²¹ per cm³ that give the coefficient the carriers' own sign, and leave the Fermi level within 0.5 eV of the gap.", "Doping only moves the Fermi level in the static crystal's bands, which is crude at 10²¹ per cm³. Phonon drag and polarons are left out, and whether the crystal can be so doped or so heated isn't calculated.", "The remaining notes are on the crystal's structure and ground state.", "r²SCAN puts Cu's and Ag's filled d levels too high, so such a compound's gap is typically 1 to 2 eV too narrow, and can close."], "caution": "Some of these results are doubtful; see the notes after them.", "values": {"net_doping_per_cm3": [1e+18, 1e+19, 1e+20, 1e+21], "seebeck_coefficient_microvolt_per_K": {"300 K": [-691, -492, -295, -107], "600 K": [-751, -553, -355, -158], "900 K": [-780, -582, -383, -184]}, "seebeck_coefficient_with_scattering_by_density_of_states_microvolt_per_K": {"300 K": [-663, -465, -270, -87], "600 K": [-726, -528, -330, -134], "900 K": [-762, -564, -366, -169]}, "seebeck_coefficient_by_axis_microvolt_per_K": {"a": {"300 K": [-692, -494, -296, -107], "600 K": [-751, -553, -354, -157], "900 K": [-779, -581, -382, -182]}, "c": {"300 K": [-633, -435, -240, -100], "600 K": [-763, -565, -370, -201], "900 K": [-814, -616, -418, -226]}}, "conductivity_over_relaxation_time_1e18_per_ohm_m_s": {"300 K": [0.016, 0.16, 1.6, 15], "600 K": [0.014, 0.14, 1.3, 12], "900 K": [0.011, 0.11, 1.1, 10]}, "conductivity_over_relaxation_time_by_axis_1e18_per_ohm_m_s": {"a": {"300 K": [0.024, 0.24, 2.3, 22], "600 K": [0.02, 0.2, 2.0, 18], "900 K": [0.016, 0.16, 1.6, 15]}, "c": {"300 K": [0.0013, 0.013, 0.12, 0.67], "600 K": [0.00087, 0.0087, 0.085, 0.77], "900 K": [0.0008, 0.008, 0.08, 0.78]}}, "fermi_level_above_the_conduction_band_bottom_eV": {"300 K": [-0.15, -0.09, -0.02, 0.06], "600 K": [-0.35, -0.23, -0.1, 0.04], "900 K": [-0.56, -0.38, -0.2, -0.01]}, "conductivity_mass_in_electron_masses": {"300 K": [1.7, 1.7, 1.8, 1.9], "600 K": [2.1, 2.1, 2.1, 2.3], "900 K": [2.5, 2.5, 2.6, 2.8]}, "seebeck_mass_in_electron_masses": {"300 K": [4.6, 4.6, 4.5, 3.9], "600 K": [3.7, 3.7, 3.6, 3.3], "900 K": [3.1, 3.1, 3.0, 2.8]}, "highest_power_factor_over_relaxation_time_1e10_W_per_m_K2_s": {"300 K": 20, "600 K": 31, "900 K": 34}, "doping_at_that_power_factor_per_cm3": {"300 K": 4e+20, "600 K": 7e+20, "900 K": 9e+20}, "seebeck_coefficient_at_that_power_factor_microvolt_per_K": {"300 K": -170, "600 K": -184, "900 K": -190}, "gap_of_these_bands_eV": 3.92}, "structure": {"cell": {"a": 5.33, "c": 10.876}, "sites": [["Ag", "4e", 0, 0, 0.3356], ["Te", "2a", 0, 0, 0], ["F", "4f", 0.2758, 0.2758, 0], ["F", "8j", 0.3163, 0.3163, 0.3567]], "relaxed_in": "r²SCAN", "starting_structure": "a calculated one from the Open Quantum Materials Database"}, "ground_state": {"method": "r²SCAN", "program": "dft", "energy_above_hull_meV_per_atom": 91, "magnetic_order": "none"}, "notes_on_the_results": {"notes": ["The bands are r²SCAN's, corrected by a fit to HSE06's own levels at 36 k-points. Near the edges the fit misses a point that is left out of it by about 7 meV, on average.", "The bands have a gap of 3.92 eV, against a gap of 2.82 eV in r²SCAN with spin–orbit coupling.", "Within 0.3 eV of their bottom, the conduction bands have minima at R (2 valleys, shared by 2 bands) and at Γ (one valley, 0.13 eV higher). Valleys with a barrier of under 15 meV between them count as one. Where two bands cross, the interpolation can make the crossing look like a valley.", "The sums count the calculated bands' states within 1.2 eV of the band edges, with BoltzTraP2's limit on the Fermi function's argument (fd._FD_XMAX) set to 60. For the second set, our script finds the mean squared velocity at each energy in bins of 0.005 meV, on up to eight randomly shifted k-meshes.", "BoltzTraP2 interpolated the bands from 432 k-points that symmetry leaves distinct, and misses further points near the edges by about 1 meV. The crystal's lattice planes lie up to 10.9 Å apart, so each k-point near a band edge was put on a line of 16 across the zone, at right angles to those planes. As a check, the sums were repeated with lines of half as many, and with a Fourier series that is smoother from one line to the next, each time with other random shifts. That changes the given tables of Seebeck coefficients and conductivities by 2% or less, with a coefficient's size taken as at least 86 μV/K and at most 500.", "The values without an axis are for grains of all orientations side by side. It can conduct under 5% as well along c as it does at best, so the coefficient there is of little use."]}, "run_times": {"this_property": ["r²SCAN+SOC single point with band energies, 6 runs (18 atoms, 36 k-points): from 8 s (bands at 4 k-points) to 37 s (bands at 55 k-points) on 16 vCPUs, summing to 1.8 min.", "Gaussian-process model of a hybrid's correction to the bands, 3 runs: 2 to 3 s each on 4 vCPUs (Intel Xeon), summing to 7 s.", "HSE06+SOC single point with band energies, 4 runs (18 atoms, 16 k-points, light settings): from 53 s (bands at 6 k-points) to 73 s (bands at 9 k-points) on 32 vCPUs (Intel Xeon), summing to 4.2 min.", "r²SCAN+SOC single point with band energies, 5 runs (18 atoms, 36 k-points): from 28 s (bands at 67 k-points) to 61 s (bands at 68 k-points) on 16 vCPUs (Intel Xeon), summing to 3.9 min.", "BoltzTraP2, band interpolation and Boltzmann transport, 3 runs (18 atoms, 12 bands): from 23 s (432 irreducible k-points) to 25 s (235 irreducible k-points) on 4 vCPUs (AMD EPYC), summing to 71 s.", "BoltzTraP2, band interpolation and search for valleys (18 atoms, 12 bands, 102 irreducible k-points): 4 s on 4 vCPUs (AMD EPYC).", "Together these used 3.9 vCPU-hours."]}}